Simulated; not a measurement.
{"series": "The ions of NbF₂₋ₙClₙ, in the gas", "what_changes": "the number of F ligands that Cl replaces, n", "about": "These values are gathered from the members' own records, and the series may have further members that aren't given here. A pair of members is compared in the methods that have both. The methods disagree on it if two put it in opposite orders, each by more than any stated margin, and it's otherwise too close to tell if one is within that margin. Signs are counted likewise. A percentage is null where the mean size is within the margin. Agreement between methods doesn't show that they're right.", "quantities": [{"quantity": "the vertical ionisation energy, in eV", "methods_and_checks": ["Single points in PySCF, in a triple-zeta basis with diffuse functions (quadruple zeta for CCSD(T)), on ωB97X-D3(BJ) structures, with a shared spin–orbit shift and, unless the value is vertical, zero-point energy. A member may never have been made. The check that follows covers only the members that are marked as within it. On 24 measured vertical ionisation energies of transition metals' compounds (d⁰ and d¹⁰ halides and oxides, metallocenes and two carbonyls), ωB97M-V is off by a mean of 0.22 eV (2.3%), which passes the limit of 5% that was set beforehand, as do its trends."], "members": [{"member": "NbF2", "ωB97M-V": 8.06, "PBE0-D3(BJ)": 8.29, "r²SCAN-D4": 8.46, "B2GP-PLYP-D3(BJ)": 8.2, "CCSD(T)": 8.28}, {"member": "NbFCl", "ωB97M-V": 8.11, "PBE0-D3(BJ)": 8.28, "r²SCAN-D4": 8.43, "B2GP-PLYP-D3(BJ)": 8.22, "CCSD(T)": 8.32}, {"member": "NbCl2", "ωB97M-V": 8.22, "PBE0-D3(BJ)": 8.33, "r²SCAN-D4": 8.46, "B2GP-PLYP-D3(BJ)": 8.3, "CCSD(T)": 8.41}], "agreement": {"margin": 0.05, "all methods": {"on_each_member's_sign": {"agree": 3, "disagree": 0}, "on_each_pair's_order": {"agree": 0, "disagree": 0, "too_close_to_tell": 3}}, "PBE0-D3(BJ) against ωB97M-V": {"on_each_member's_sign": {"agree": 3, "disagree": 0}, "on_each_pair's_order": {"agree": 0, "disagree": 0, "too_close_to_tell": 3}, "mean_difference": 0.17, "mean_absolute_difference_as_percent_of_the_mean_size": 2.1, "mean_absolute_difference_in_changes_between_members_as_percent_of_their_mean_size": 75.0}, "r²SCAN-D4 against ωB97M-V": {"on_each_member's_sign": {"agree": 3, "disagree": 0}, "on_each_pair's_order": {"agree": 0, "disagree": 0, "too_close_to_tell": 3}, "mean_difference": 0.32, "mean_absolute_difference_as_percent_of_the_mean_size": 3.9, "mean_absolute_difference_in_changes_between_members_as_percent_of_their_mean_size": 100.0}, "B2GP-PLYP-D3(BJ) against ωB97M-V": {"on_each_member's_sign": {"agree": 3, "disagree": 0}, "on_each_pair's_order": {"agree": 2, "disagree": 0, "too_close_to_tell": 1}, "mean_difference": 0.11, "mean_absolute_difference_as_percent_of_the_mean_size": 1.4, "mean_absolute_difference_in_changes_between_members_as_percent_of_their_mean_size": 37.5}, "CCSD(T) against ωB97M-V": {"on_each_member's_sign": {"agree": 3, "disagree": 0}, "on_each_pair's_order": {"agree": 2, "disagree": 0, "too_close_to_tell": 1}, "mean_difference": 0.207, "mean_absolute_difference_as_percent_of_the_mean_size": 2.5, "mean_absolute_difference_in_changes_between_members_as_percent_of_their_mean_size": 18.7}}}, {"quantity": "the adiabatic ionisation energy, in eV", "methods_and_checks": ["Single points in PySCF, in a triple-zeta basis with diffuse functions (quadruple zeta for CCSD(T)), on ωB97X-D3(BJ) structures, with a shared spin–orbit shift and, unless the value is vertical, zero-point energy. A member may never have been made. Each ion has the lowest form that any start reached. Other isomers weren't searched for, and may lie lower. The check that follows covers only the members that are marked as within it. On 23 measured adiabatic ionisation energies of transition metals' compounds (small oxides, carbonyls, Cp compounds and three monofluorides), ωB97M-V is off by a mean of 0.22 eV (2.9%), which passes the limit of 5% that was set beforehand, as do its trends."], "members": [{"member": "NbF2", "ωB97M-V": 7.93, "PBE0-D3(BJ)": 8.12, "r²SCAN-D4": 8.28, "B2GP-PLYP-D3(BJ)": 8.08, "CCSD(T)": 8.16}, {"member": "NbFCl", "ωB97M-V": 7.97, "PBE0-D3(BJ)": 8.09, "r²SCAN-D4": 8.16, "B2GP-PLYP-D3(BJ)": 8.08, "CCSD(T)": 8.17}, {"member": "NbCl2", "ωB97M-V": 8.03, "PBE0-D3(BJ)": 8.05, "r²SCAN-D4": 8.0, "B2GP-PLYP-D3(BJ)": 8.03, "CCSD(T)": 8.13}], "agreement": {"margin": 0.05, "all methods": {"on_each_member's_sign": {"agree": 3, "disagree": 0}, "on_each_pair's_order": {"agree": 0, "disagree": 2, "too_close_to_tell": 1}}, "PBE0-D3(BJ) against ωB97M-V": {"on_each_member's_sign": {"agree": 3, "disagree": 0}, "on_each_pair's_order": {"agree": 0, "disagree": 1, "too_close_to_tell": 2}, "mean_difference": 0.11, "mean_absolute_difference_as_percent_of_the_mean_size": 1.4, "mean_absolute_difference_in_changes_between_members_as_percent_of_their_mean_size": 170.0}, "r²SCAN-D4 against ωB97M-V": {"on_each_member's_sign": {"agree": 3, "disagree": 0}, "on_each_pair's_order": {"agree": 0, "disagree": 2, "too_close_to_tell": 1}, "mean_difference": 0.17, "mean_absolute_difference_as_percent_of_the_mean_size": 2.4, "mean_absolute_difference_in_changes_between_members_as_percent_of_their_mean_size": 380.0}, "B2GP-PLYP-D3(BJ) against ωB97M-V": {"on_each_member's_sign": {"agree": 3, "disagree": 0}, "on_each_pair's_order": {"agree": 0, "disagree": 0, "too_close_to_tell": 3}, "mean_difference": 0.0867, "mean_absolute_difference_as_percent_of_the_mean_size": 1.1, "mean_absolute_difference_in_changes_between_members_as_percent_of_their_mean_size": 150.0}, "CCSD(T) against ωB97M-V": {"on_each_member's_sign": {"agree": 3, "disagree": 0}, "on_each_pair's_order": {"agree": 0, "disagree": 0, "too_close_to_tell": 3}, "mean_difference": 0.177, "mean_absolute_difference_as_percent_of_the_mean_size": 2.2, "mean_absolute_difference_in_changes_between_members_as_percent_of_their_mean_size": 130.0}}}, {"quantity": "the adiabatic electron affinity, in eV", "methods_and_checks": ["Single points in PySCF, in a triple-zeta basis with diffuse functions (quadruple zeta for CCSD(T)), on ωB97X-D3(BJ) structures, with a shared spin–orbit shift and, unless the value is vertical, zero-point energy. A member may never have been made. Each ion has the lowest form that any start reached. Other isomers weren't searched for, and may lie lower. The check that follows covers only the members that are marked as within it. On 36 measured adiabatic electron affinities of transition metals' compounds (mostly oxides and carbonyls, with only two halides), ωB97M-V is off by a mean of 0.20 eV (9.8%), which passes the limit of 12% that was set beforehand, as do its trends."], "members": [{"member": "NbF2", "ωB97M-V": 1.11, "PBE0-D3(BJ)": 0.82, "r²SCAN-D4": 0.71, "B2GP-PLYP-D3(BJ)": 1.0, "CCSD(T)": 1.11}, {"member": "NbFCl", "note": "The methods disagree on the spin of NbFCl⁻: the quintet is lower in PBE0-D3(BJ) and r²SCAN-D4, by up to 0.17 eV. The relaxed NbFCl⁻ is taken as the triplet in every method.", "ωB97M-V": 1.26, "PBE0-D3(BJ)": 0.93, "r²SCAN-D4": 0.8, "B2GP-PLYP-D3(BJ)": 1.14, "CCSD(T)": 1.23}, {"member": "NbCl2", "note": "The methods disagree on the spin of NbCl2⁻: the quintet is lower in PBE0-D3(BJ) and r²SCAN-D4, by up to 0.48 eV. The relaxed NbCl2⁻ is taken as the triplet in every method. The methods disagree on the spin of NbCl2⁻: the singlet is lower in r²SCAN-D4, by up to 0.03 eV. The relaxed NbCl2⁻ is taken as the triplet in every method.", "ωB97M-V": 1.46, "PBE0-D3(BJ)": 1.08, "r²SCAN-D4": 0.93, "B2GP-PLYP-D3(BJ)": 1.31, "CCSD(T)": 1.37}], "agreement": {"margin": 0.05, "all methods": {"on_each_member's_sign": {"agree": 3, "disagree": 0}, "on_each_pair's_order": {"agree": 3, "disagree": 0}}, "PBE0-D3(BJ) against ωB97M-V": {"on_each_member's_sign": {"agree": 3, "disagree": 0}, "on_each_pair's_order": {"agree": 3, "disagree": 0}, "mean_difference": -0.333, "mean_absolute_difference_as_percent_of_the_mean_size": 26.1, "mean_absolute_difference_in_changes_between_members_as_percent_of_their_mean_size": 25.7}, "r²SCAN-D4 against ωB97M-V": {"on_each_member's_sign": {"agree": 3, "disagree": 0}, "on_each_pair's_order": {"agree": 3, "disagree": 0}, "mean_difference": -0.463, "mean_absolute_difference_as_percent_of_the_mean_size": 36.3, "mean_absolute_difference_in_changes_between_members_as_percent_of_their_mean_size": 37.1}, "B2GP-PLYP-D3(BJ) against ωB97M-V": {"on_each_member's_sign": {"agree": 3, "disagree": 0}, "on_each_pair's_order": {"agree": 3, "disagree": 0}, "mean_difference": -0.127, "mean_absolute_difference_as_percent_of_the_mean_size": 9.9, "mean_absolute_difference_in_changes_between_members_as_percent_of_their_mean_size": 11.4}, "CCSD(T) against ωB97M-V": {"on_each_member's_sign": {"agree": 3, "disagree": 0}, "on_each_pair's_order": {"agree": 3, "disagree": 0}, "mean_difference": -0.04, "mean_absolute_difference_as_percent_of_the_mean_size": 3.1, "mean_absolute_difference_in_changes_between_members_as_percent_of_their_mean_size": 25.7}}}, {"quantity": "the peak of the total cross section for ionisation by electrons, in Å²", "methods_and_checks": ["The binary-encounter-Bethe (BEB) model, on PySCF's Hartree–Fock orbitals with its threshold moved to DFT's ionisation energy, or on G₀W₀'s levels from ωB97X-D3(BJ). Both have core potentials beyond Ne. On 1 measured peak cross section of a transition metal's compound, BEB on Hartree–Fock's levels is off by 0.30 Å² (2.0%), but that is too few to judge."], "members": [{"member": "NbF2", "BEB on Hartree–Fock's levels": 6.33, "BEB on G₀W₀'s levels": 7.56}, {"member": "NbFCl", "BEB on Hartree–Fock's levels": 8.59, "BEB on G₀W₀'s levels": 9.89}, {"member": "NbCl2", "BEB on Hartree–Fock's levels": 11.0, "BEB on G₀W₀'s levels": 12.4}], "agreement": {"BEB on G₀W₀'s levels against BEB on Hartree–Fock's levels": {"on_each_member's_sign": {"agree": 3, "disagree": 0}, "on_each_pair's_order": {"agree": 3, "disagree": 0}, "mean_difference": 1.31, "mean_absolute_difference_as_percent_of_the_mean_size": 15.2, "mean_absolute_difference_in_changes_between_members_as_percent_of_their_mean_size": 3.6}}}, {"quantity": "the mean static electronic polarisability, in Å³", "methods_and_checks": ["ωB97M-V without its VV10 term, in PySCF, with all electrons in x2c-TZVPPall and diffuse functions. The polarisability is the electronic part alone, from the dipole in small static fields. The check that follows covers only the members that are marked as within it. On 16 measured polarisabilities (of hydrides, halides, three metallocenes and OsO4), ωB97M-V is off by a mean of 0.31 Å³ (3.6%), which passes the limit of 6% that was set beforehand, as do its trends."], "members": [{"member": "NbF2", "ωB97M-V": 7.82}, {"member": "NbFCl", "ωB97M-V": 9.34}, {"member": "NbCl2", "ωB97M-V": 11.2}]}]}